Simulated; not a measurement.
{"formula": "CaMn(PO4)2", "space_group": "P-3", "property": "infrared spectrum", "method": {"name": "r²SCAN+U (U = 1.7 eV on Mn), from the harmonic vibrations at Γ and the Born charges, with those charges from Berry phases, and with the electronic permittivity in HSE06", "program": "dft", "known_error": "In our tests of r²SCAN on 200 measured infrared and Raman lines of 41 crystals, half of the frequencies were within 1.6% and nine in ten within 7%, soft ones worst, but no intensity was compared with a measurement; none of those tests was on a magnet."}, "notes": ["In our tests HSE06's electronic permittivity was 5% below the measured one in MnO, and 7 to 25% below PBEsol+U's in four oxides.", "By symmetry, the optical modes are 5Ag + 5Eg, seen in Raman spectra alone; and 6Au + 6Eu, seen in infrared spectra alone.", "Only a few kinds of bond are examined in naming a mode's motion, so it may also stretch others.", "The lines are at their harmonic, transverse frequencies, and a negative one is imaginary. Stability away from Γ wasn't calculated. Intensities are areas, averaged over directions and for a mole of the formula as it's written. A relative one has the largest as 100, and is null where symmetry forbids the line. Brackets give the direction of the field that is absorbed. Only the main shares of the kinetic energy are given.", "The remaining notes are on the crystal's structure and ground state.", "In our tests on oxides, the gap in r²SCAN with a U missed measured ones by 0.5 eV on average, and was about as often too wide as too narrow.", "r²SCAN+U can choose the wrong magnetic order, or give one to a crystal that really has none."], "caution": "Some of these results are doubtful; see the notes after them.", "values": {"infrared_active_lines": 12, "strongest_line_cm-1": 948, "its_intensity_km_per_mol": 6802, "total_intensity_km_per_mol": 12833, "highest_polar_longitudinal_frequency_cm-1": 1189, "lines": [{"frequency_cm-1": -14, "symmetry": "Eu (⊥ c)", "relative_intensity": 8, "raman_active": false, "kinetic_energy": "Ca 77%, O 19%"}, {"frequency_cm-1": 115, "symmetry": "Eg", "relative_intensity": null, "raman_active": true, "kinetic_energy": "O 91%", "motion": "turns PO₄ groups"}, {"frequency_cm-1": 135, "symmetry": "Eu (⊥ c)", "relative_intensity": 0, "raman_active": false, "kinetic_energy": "O 88%", "motion": "turns PO₄ groups"}, {"frequency_cm-1": 137, "symmetry": "Au (∥ c)", "relative_intensity": 6, "raman_active": false, "kinetic_energy": "Ca 80%, O 16%"}, {"frequency_cm-1": 234, "symmetry": "Ag", "relative_intensity": null, "raman_active": true, "kinetic_energy": "O 69%, P 31%", "motion": "shifts PO₄ groups"}, {"frequency_cm-1": 275, "symmetry": "Eg", "relative_intensity": null, "raman_active": true, "kinetic_energy": "O 80%, P 20%", "motion": "shifts PO₄ groups"}, {"frequency_cm-1": 317, "symmetry": "Au (∥ c)", "relative_intensity": 0, "raman_active": false, "kinetic_energy": "O 80%, Mn 16%", "motion": "turns PO₄ groups"}, {"frequency_cm-1": 328, "symmetry": "Eu (⊥ c)", "relative_intensity": 19, "raman_active": false, "kinetic_energy": "O 58%, Mn 41%"}, {"frequency_cm-1": 373, "symmetry": "Ag", "relative_intensity": null, "raman_active": true, "kinetic_energy": "O 90%", "motion": "turns PO₄ groups"}, {"frequency_cm-1": 437, "symmetry": "Eu (⊥ c)", "relative_intensity": 11, "raman_active": false, "kinetic_energy": "O 68%, Mn 21%", "motion": "bends PO₄ groups"}, {"frequency_cm-1": 438, "symmetry": "Eg", "relative_intensity": null, "raman_active": true, "kinetic_energy": "O 95%", "motion": "bends PO₄ groups"}, {"frequency_cm-1": 475, "symmetry": "Au (∥ c)", "relative_intensity": 0, "raman_active": false, "kinetic_energy": "O 38%, Mn 33%, P 29%"}, {"frequency_cm-1": 516, "symmetry": "Au (∥ c)", "relative_intensity": 6, "raman_active": false, "kinetic_energy": "O 64%, Mn 30%"}, {"frequency_cm-1": 527, "symmetry": "Ag", "relative_intensity": null, "raman_active": true, "kinetic_energy": "O 84%, P 16%", "motion": "bends PO₄ groups"}, {"frequency_cm-1": 600, "symmetry": "Eg", "relative_intensity": null, "raman_active": true, "kinetic_energy": "O 67%, P 33%", "motion": "bends PO₄ groups"}, {"frequency_cm-1": 630, "symmetry": "Eu (⊥ c)", "relative_intensity": 7, "raman_active": false, "kinetic_energy": "O 55%, P 32%", "motion": "bends PO₄ groups"}, {"frequency_cm-1": 948, "symmetry": "Eu (⊥ c)", "relative_intensity": 100, "raman_active": false, "kinetic_energy": "O 67%, P 33%", "motion": "stretches P–O antisymmetrically"}, {"frequency_cm-1": 993, "symmetry": "Au (∥ c)", "relative_intensity": 11, "raman_active": false, "kinetic_energy": "O 94%", "motion": "stretches P–O"}, {"frequency_cm-1": 998, "symmetry": "Eg", "relative_intensity": null, "raman_active": true, "kinetic_energy": "O 68%, P 32%", "motion": "stretches P–O antisymmetrically"}, {"frequency_cm-1": 1007, "symmetry": "Ag", "relative_intensity": null, "raman_active": true, "kinetic_energy": "O 100%", "motion": "stretches P–O symmetrically"}, {"frequency_cm-1": 1108, "symmetry": "Au (∥ c)", "relative_intensity": 20, "raman_active": false, "kinetic_energy": "O 63%, P 37%", "motion": "stretches P–O antisymmetrically"}, {"frequency_cm-1": 1164, "symmetry": "Ag", "relative_intensity": null, "raman_active": true, "kinetic_energy": "O 58%, P 42%", "motion": "stretches P–O antisymmetrically"}]}, "structure": {"cell": {"a": 4.737, "c": 6.89}, "sites": [["Ca", "1a", 0, 0, 0], ["Mn", "1b", 0, 0, 0.5], ["P", "2d", "1/3", "2/3", 0.2615], ["O", "2d", "1/3", "2/3", 0.0428], ["O", "6g", 0.0513, 0.3343, 0.3316]], "relaxed_in": "r²SCAN+U (U = 1.7 eV on Mn)", "starting_structure": "a calculated one from the Alexandria database"}, "ground_state": {"method": "r²SCAN+U", "program": "dft", "energy_above_hull_meV_per_atom": 45, "magnetic_order": "ferromagnetic", "kind_of_order_is_decided_in_this_method": false}, "notes_on_the_results": {"notes": ["The Born charges, as means over directions and each element's atoms, are 2.67 for Ca, 4.22 for Mn, 4.33 for P and −1.94 for O. A line's dipole needn't follow from the mean Born charges, since their principal values run from −3.80 to −0.97 for O.", "The lowest vibration at Γ, at 14i cm⁻¹, is too near zero to tell whether the crystal would distort.", "The remaining notes are on the crystal's structure and ground state.", "The crystal lies 45 meV per atom above another structure of this formula, one from OQMD in space group C2/m.", "The magnetic order is undecided, since the lowest states are too close to rank with confidence.", "The gap depends on the order: in r²SCAN+U and on the same k-points, another state, with opposed spins and no net moment, has a gap that is 0.06 eV wider."]}, "run_times": {"this_property": ["r²SCAN+U finite-difference Γ-point phonons with their ground state (12 atoms, 150 k-points, spin-polarised): 54 s on 16 vCPUs (AMD EPYC).", "r²SCAN+U single point with Berry-phase polarisation (12 atoms, 180 k-points, spin-polarised): 7 s on 4 vCPUs (AMD EPYC).", "r²SCAN+U single point with Berry-phase polarisation, 12 runs (12 atoms, 180 k-points, spin-polarised): 7 to 15 s each on 16 vCPUs (AMD EPYC), summing to 1.7 min.", "HSE06 single point (12 atoms, 36 k-points, spin-polarised): 8 s on 16 vCPUs (AMD EPYC).", "HSE06 DFPT permittivity and Born charges with their ground state (12 atoms, 36 k-points, further k-points of its own for the field's response, spin-polarised): 72 s on 16 vCPUs (AMD EPYC).", "Together these used 64 vCPU-minutes."]}}